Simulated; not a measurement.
{"formula": "YPd3Au4", "space_group": "Immm", "property": "Mössbauer parameters", "of": {"nucleus": "197Au"}, "method": {"name": "r²SCAN", "program": "dft", "known_error": "Those of linear gold(I) were 11 to 38% too small, and those of square-planar gold(III) up to 1.9 mm/s off, most of all where the measured one is near zero."}, "notes": ["Spin–orbit coupling is left out, which can move the gradients at and beside Au. In our tests it moved some heavy elements' by next to nothing, and Bi's in Bi₂Se₃ by over half."], "structure": {"cell": {"a": 4.001, "b": 4.147, "c": 16.78}, "sites": [["Y", "2a", 0, 0, 0], ["Pd", "2c", 0.5, 0.5, 0], ["Pd", "4j", 0.5, 0, 0.1261], ["Au", "4i", 0, 0, 0.2536], ["Au", "4j", 0.5, 0, 0.3743]], "relaxed_in": "r²SCAN", "starting_structure": "a calculated one from the Alexandria database"}, "values": {"sites": {"Au1": {"isomer_shift_mm_per_s": null, "quadrupole_splitting_mm_per_s": -0.09, "Vzz_1e21_V_per_m2": -0.85, "asymmetry": 0.26, "Vzz_axis": "along c"}, "Au2": {"isomer_shift_mm_per_s": null, "quadrupole_splitting_mm_per_s": -1.16, "Vzz_1e21_V_per_m2": -10.9, "asymmetry": 0.18, "Vzz_axis": "along a"}}}, "ground_state": {"method": "r²SCAN", "program": "dft", "energy_above_hull_meV_per_atom": 18, "magnetic_order": "none"}, "notes_on_the_results": {"notes": ["The parameters are for atoms at rest. Velocities are for the γ ray of 77.3 keV. The splitting has the sign of eQVzz, for the ground level's tabulated quadrupole moment Q of +547 mb (Stone, IAEA, INDC(NDS)-0833, 2021). A site's number counts its element's sites in the structure's order.", "At Au1 the isomer shift comes out as +0.07 mm/s.", "At Au2 the isomer shift comes out as +1.87 mm/s.", "By Löwdin's projections in the DFT code, Au1's d orbitals hold 9.77 electrons, and dxy + dx²−y² − (dxz + dyz)/2 − dz² is 0.00, with z along the axis of Vzz; Au2's d orbitals hold 9.69 electrons, and dxy + dx²−y² − (dxz + dyz)/2 − dz² is −0.02, with z along the axis of Vzz. These counts move charge from anions to cations, so they compare only between sites with like neighbours, and to about 0.03 electron. A positive imbalance makes Vzz more positive, but uneven p orbitals, which aren't counted, often outweigh it.", "The isomer shift is against a source in Pt, from the density at the nucleus by a straight line that is fitted to the measured shifts of 12 sites. It misses those by nearly a fifth of their range, so the shift isn't given as a value."]}, "run_times": {"this_property": ["r²SCAN single point with electric field gradients (8 atoms, 3,087 k-points): 78 s on 4 vCPUs (Intel Xeon).", "r²SCAN single point with electric field gradients on a coarser k-mesh as a check (8 atoms, 1,600 k-points): 46 s on 4 vCPUs (Intel Xeon).", "r²SCAN single point (8 atoms, 675 k-points): 33 s on 4 vCPUs (AMD EPYC).", "Together these used 10 vCPU-minutes."]}}